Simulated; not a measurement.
{"formula": "CsCrVI6", "space_group": "P312", "property": "relaxed structure and formation energy", "method": {"name": "r²SCAN+U+rVV10 (U = 1 eV on Cr and 1 eV on V)", "program": "our DFT code", "known_error": "On oxides and halides with a U in our tests, it missed measured formation enthalpies by 0.03 eV per atom and volumes by 2% on average. Its competing phases and elements may have used any of our builds. Put on one zero, their energies agreed within 0.13 meV per atom in nine of ten, but about one magnetic run in fifty ended in another state."}, "notes": ["A learned potential took the relaxation's first steps, and DFT finished it. No distortion of lower symmetry was looked for, except any that an order of spins or orbitals brings, so the crystal may be unstable against one.", "The values with spin–orbit coupling rest on a further run, with no atom moved and the spins started along c. All the others leave it out. In our tests on six compounds, our DFT code and VASP differed by 0.01 eV per atom on average in the coupling's effect on the formation energy.", "The hull is built from a list of measured and predicted phases of these elements, in the same method. Most of those were relaxed by a learned potential and then loosely by DFT, which in a few left the potential's cell as it was.", "The energies of the metals with a U, and of O₂, F₂ and Cl₂, each have a shift that is fitted to measured formation enthalpies.", "The formation energy is relative to bcc Cs, Cr's fitted energy, V's fitted energy and solid I₂.", "Our list of phases has no other structure of this formula, so none was compared.", "In our tests on five chlorides and bromides, the gap in r²SCAN with a U was up to 1.5 eV too narrow.", "r²SCAN+U+rVV10 can choose the wrong magnetic order, or give one to a crystal that really has none."], "caution": "Some of these results are doubtful; see the notes after them.", "structure": {"cell": {"a": 7.176, "c": 8.693}, "sites": [["Cs", "1a", 0, 0, 0], ["Cr", "1d", "1/3", "2/3", 0.5], ["V", "1f", "2/3", "1/3", 0.5], ["I", "6l", 0.0087, 0.3635, 0.6825]], "relaxed_in": "r²SCAN+U+rVV10 (U = 1 eV on Cr and 1 eV on V)", "before_relaxation": {"source": "a calculated one from the Alexandria database", "space_group": "P312", "cell": {"a": 7.258, "c": 8.848}, "sites": [["Cs", "1a", 0, 0, 0], ["Cr", "1d", "1/3", "2/3", 0.5], ["V", "1f", "2/3", "1/3", 0.5], ["I", "6l", 0.0035, 0.3665, 0.6776]]}}, "values": {"formation_energy_eV_per_atom": -0.859, "energy_above_hull_meV_per_atom": 66, "band_gap_eV": 0.88, "gap_is_direct": false, "least_direct_gap_eV": 0.91, "density_g_per_cm3": 4.27, "volume_Å3_per_atom": 43.07, "magnetic_order": "ferromagnetic", "kind_of_order_is_decided_in_this_method": false, "net_moment_μB_per_formula_unit": 6.0, "formation_energy_with_spin_orbit_eV_per_atom": -0.844, "band_gap_with_spin_orbit_eV": 0.87, "dimensions_of_bonding": 3, "is_polar": false, "nearest_neighbours_Å": {"Cr–I": 2.76, "V–I": 2.84, "Cs–I": 3.78}, "neighbours": {"Cs": "6 I at 3.78 Å", "Cr": "6 I at 2.76 Å [CrI₆ octahedron, angles 86 to 94°]", "V": "6 I at 2.84 Å [VI₆ octahedron, angles 83 to 94°]", "I": "1 Cr at 2.76 Å, 1 V at 2.84 Å (Cr–I–V 95°) and 1 Cs at 3.78 Å"}, "lowest_mixture_of_other_formulas": [{"formula": "CsVI3", "space_group": "P6_3/mmc", "share_of_atoms": 0.556, "formation_energy_eV_per_atom": -1.212, "structure_is_from": "the Materials Project"}, {"formula": "CrI3", "space_group": "P3_112", "share_of_atoms": 0.444, "formation_energy_eV_per_atom": -0.566, "structure_is_from": "the Materials Project"}], "energy_above_that_mixture_meV_per_atom": 66}, "notes_on_the_results": {"notes": ["Through its 6 I, Cr shares edges with 3 V. Through its 6 I, V shares edges with 3 Cr. That count leaves out Cs.", "The magnetic order is undecided, since the lowest states are too close to rank with confidence.", "Occupations of the d shells' natural orbitals, out of 1 for each spin, with U = 1 eV on Cr and 1 eV on V: Cr, majority 0.99 × 3, 0.53 × 2 and minority 0.23 × 2, 0.06 × 2, 0.05; V, majority 0.98 × 2, 0.97, 0.20 × 2 and minority 0.14 × 2, 0.03 × 3.", "The band gap is indirect, from M to a point near k = (0.39, −0.2, 0.39). Both edges of the gap belong to the majority spin. The least direct gap within one spin lies at a point near k = (0.66, −0.33, 0.09). Here k is in the reciprocal axes of the conventional cell."]}, "run_times": {"relaxation_and_ground_state": ["The learned potential PET-OMat, first guess at the structure, which DFT may not use (9 atoms): 8 s on 4 vCPUs (AMD EPYC).", "Our DFT code, r²SCAN+U+rVV10 single point, 4 runs (9 atoms, spin-polarised): from 27 s (48 k-points, light settings) to 32 s (4×4×4 k-mesh, light settings) on 4 vCPUs (Intel Xeon), summing to 2.0 min.", "Our DFT code, r²SCAN+U+rVV10 single point, 7 runs (spin-polarised): from 11 s (18 atoms, 32 k-points, light settings) to 31 s (9 atoms, 192 k-points) on 16 vCPUs, summing to 2.5 min.", "Our DFT code, r²SCAN+U+rVV10 relaxation, 3 runs (spin-polarised): from 18 s (18 atoms, 75 k-points, 2 steps) to 33 s (9 atoms, 4×4×4 k-mesh, 5 steps) on 16 vCPUs, summing to 73 s.", "Our DFT code, r²SCAN+U+rVV10 single point with band energies, 4 runs (9 atoms, spin-polarised): from 13 s (48 k-points, bands at 15 k-points) to 32 s (150 k-points, bands at 41 k-points) on 16 vCPUs, summing to 77 s.", "Our DFT code, r²SCAN+U+rVV10+SOC single point with band energies (9 atoms, 48 k-points, bands at 15 k-points): 31 s on 16 vCPUs (Intel Xeon).", "Together these used 96 vCPU-minutes."]}}